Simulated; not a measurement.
{"formula": "TiNi3", "space_group": "P6_3/mmc", "property": "Seebeck coefficient against doping and temperature", "of": {"carriers": "electrons"}, "method": {"name": "Boltzmann equation at a constant relaxation time, on r²SCAN's bands with spin–orbit coupling", "program": "The DFT code and BoltzTraP2 26.3.1", "known_error": "In our tests on six undoped semimetals at 300 K, it had the wrong sign in four, and missed the measured coefficients by 9 to 177 μV/K. In later tests with the DFT code on ScAs and WSi₂, whose bands overlap by over 1 eV, it had the right signs, and missed their small coefficients by up to 7 μV/K. Our only test on a doped crystal whose bands overlap by over 0.1 eV in r²SCAN was Cu₃SbSe₄, which is really a semiconductor, and there it missed measured coefficients by up to 340 μV/K. Our checks add no k-points between the lines that a note describes, so a value can occasionally be off by several times what they show, above all where many bands cross near an edge, as in a supercell."}, "notes": ["Each mass is that of one parabolic band with as many electrons and the same conductivity or Seebeck coefficient. Those are of the electrons alone, and count the undoped crystal's own among them.", "The values without an axis are for grains of all orientations side by side.", "While one sign of carrier conducts, the coefficient depends on how the relaxation time changes with energy, and not on its length. The second set of values has scattering in proportion to the density of states, which in doped crystals missed measurements by more, nearly always falling short, and sometimes had the wrong sign. Among undoped semimetals it had the measured sign in CoSi, NbP, NbAs, TaAs and ScAs, but on r²SCAN's bands not in Fe₂VAl.", "Doping only moves the Fermi level in the static crystal's bands, which is crude at 10²¹ per cm³. Phonon drag and polarons are left out, and whether the crystal can be so doped or so heated isn't calculated."], "caution": "Some of these results are doubtful; see the notes after them.", "structure": {"cell": {"a": 5.053, "c": 8.237}, "sites": [["Ti", "2a", 0, 0, 0], ["Ti", "2c", "1/3", "2/3", 0.25], ["Ni", "6g", 0.5, 0, 0], ["Ni", "6h", 0.8278, 0.6556, 0.25]], "relaxed_in": "r²SCAN", "starting_structure": "a measured one from the Crystallography Open Database"}, "values": {"net_doping_per_cm3": [1e+18, 1e+19, 1e+20, 1e+21], "seebeck_coefficient_microvolt_per_K": {"300 K": [-2, -2, -3, -3], "600 K": [2, 2, 1, -2], "900 K": [9, 9, 8, 3]}, "seebeck_coefficient_with_scattering_by_density_of_states_microvolt_per_K": {"300 K": [44, 44, 41, 27], "600 K": [88, 88, 87, 74], "900 K": [85, 85, 86, 92]}, "seebeck_coefficient_by_axis_microvolt_per_K": {"a": {"300 K": [9, 9, 9, 9], "600 K": [21, 21, 20, 18], "900 K": [30, 30, 30, 27]}, "c": {"300 K": [-19, -19, -19, -18], "600 K": [-27, -27, -27, -27], "900 K": [-25, -25, -25, -28]}}, "conductivity_over_relaxation_time_1e18_per_ohm_m_s": {"300 K": [79, 79, 79, 81], "600 K": [81, 81, 81, 82], "900 K": [84, 84, 84, 83]}, "conductivity_over_relaxation_time_by_axis_1e18_per_ohm_m_s": {"a": {"300 K": [70, 70, 70, 66], "600 K": [73, 73, 72, 67], "900 K": [77, 77, 76, 70]}, "c": {"300 K": [97, 97, 99, 110], "600 K": [96, 97, 98, 110], "900 K": [98, 98, 99, 110]}}, "undoped_seebeck_coefficient_microvolt_per_K": {"300 K": -2, "600 K": 2, "900 K": 9}, "undoped_seebeck_coefficient_with_scattering_by_density_of_states_microvolt_per_K": {"300 K": 44, "600 K": 88, "900 K": 85}, "undoped_seebeck_coefficient_by_axis_microvolt_per_K": {"a": {"300 K": 9, "600 K": 21, "900 K": 30}, "c": {"300 K": -19, "600 K": -27, "900 K": -25}}, "undoped_conductivity_over_relaxation_time_1e18_per_ohm_m_s": {"300 K": 79, "600 K": 81, "900 K": 84}, "undoped_conductivity_over_relaxation_time_by_axis_1e18_per_ohm_m_s": {"a": {"300 K": 70, "600 K": 73, "900 K": 77}, "c": {"300 K": 97, "600 K": 96, "900 K": 98}}, "undoped_carriers_of_each_sign_per_cm3": {"300 K": 9.5e+20, "600 K": 1e+21, "900 K": 1.2e+21}, "fermi_level_above_the_conduction_band_bottom_eV": {"300 K": [0.11, 0.11, 0.12, 0.17], "600 K": [0.1, 0.1, 0.1, 0.16], "900 K": [0.08, 0.08, 0.09, 0.14]}, "conductivity_mass_in_electron_masses": {"300 K": [1.5, 1.5, 1.5, 1.7], "600 K": [1.7, 1.7, 1.7, 1.9], "900 K": [1.9, 1.9, 2.0, 2.1]}, "seebeck_mass_in_electron_masses": {"300 K": [2.6, 2.6, 2.6, 2.5], "600 K": [2.5, 2.5, 2.5, 2.4], "900 K": [2.4, 2.4, 2.4, 2.3]}, "highest_power_factor_over_relaxation_time_1e10_W_per_m_K2_s": {"300 K": null, "600 K": 0.041}, "doping_at_that_power_factor_per_cm3": {"300 K": null, "600 K": 1e+21}, "seebeck_coefficient_at_that_power_factor_microvolt_per_K": {"300 K": null, "600 K": -2}, "overlap_of_these_bands_eV": 0.56}, "ground_state": {"method": "r²SCAN", "program": "dft", "energy_above_hull_meV_per_atom": 0, "magnetic_order": "none"}, "notes_on_the_results": {"notes": ["The undoped crystal's own electrons and holes change the coefficient by 10 μV/K or more up to 10²¹ per cm³ at 300 K, up to 10²¹ at 600 K and up to 10²¹ at 900 K, and the second set's often at heavier doping and lower temperature too. Those values, of which some even have their sign reversed, hang on the overlap, and on giving electrons and holes the same relaxation time.", "The bands have an overlap of 0.56 eV, against an overlap of 0.59 eV without spin–orbit coupling. A narrow gap or an overlap can change much with the method, and these results with it.", "Within 0.3 eV of their bottom, the conduction bands have minima at K (2 valleys). Valleys with a barrier of under 15 meV between them count as one. Where two bands cross, the interpolation can make the crossing look like a valley.", "The sums count the calculated bands' states within 1.2 eV of the band edges, with BoltzTraP2's limit on the Fermi function's argument (fd._FD_XMAX) set to 60. For the second set, our script finds the mean squared velocity at each energy in bins of 0.005 meV, on up to eight randomly shifted k-meshes.", "BoltzTraP2 interpolated the bands from 2,320 k-points that symmetry leaves distinct, and misses further points near the edges by about 2 meV. The crystal's lattice planes lie up to 8.2 Å apart, so each k-point near a band edge was put on a line of 20 across the zone, at right angles to those planes. As a check, the sums were repeated with lines of half as many, and with a Fourier series that is smoother from one line to the next, and on a coarser mesh of the interpolated bands, each time with other random shifts. That changes the given tables of Seebeck coefficients and conductivities by 1% or less, with a coefficient's size taken as at least 86 μV/K and at most 500. Any that it changes by over 5%, or doesn't give, is null, as is an axis's coefficient wherever its conductivity is. So is any mass or power factor that rests on one, or itself changes by over 10%, or whose best doping isn't settled.", "If the real crystal has a gap, even HSE06 may leave it too narrow or closed, since the structure was relaxed without one, which can move the bonds that set it.", "The undoped values hang on the overlap, and the coefficient above all on the assumption that electrons and holes have the same relaxation time. At 300 K the two sets disagree even in its sign, so the bands alone don't settle it.", "The highest power factor is sought among the dopings of 10¹⁷ to 10²¹ per cm³ that give the coefficient the carriers' own sign, and leave the Fermi level within 0.5 eV of the overlap. At 600 K it is still rising at one of those limits. At 900 K there is no such doping. At 600 K its coefficient is under 100 μV/K in size, so the carriers' own conduction of heat would leave a poor thermoelectric."]}, "run_times": {"this_property": ["r²SCAN+SOC single point with band energies, 19 runs (16 atoms, 320 k-points): from 36 s (bands at 30 k-points) to 7.6 min (bands at 137 k-points) on 16 vCPUs, summing to 43 min.", "BoltzTraP2, band interpolation and Boltzmann transport, 4 runs (16 atoms, 35 bands): from 94 s to 6.1 min (both of those: 2,320 irreducible k-points) on 4 vCPUs, summing to 14 min.", "BoltzTraP2, band interpolation and search for valleys (16 atoms, 35 bands, 546 irreducible k-points): 18 s on 4 vCPUs (AMD EPYC).", "Together these used 13 vCPU-hours."]}}